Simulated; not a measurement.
{"formula": "MgZn2Cr3O8", "space_group": "R-3m", "property": "magnetic ordering temperature, exchange couplings and magnons", "method": {"name": "r²SCAN linear response, with a classical Monte Carlo", "program": "The DFT code and UppASD 6.0.2"}, "notes": ["The spins are turned slightly, with all the electrons free to relax, and the energy is mapped on E = −Σ J e·e over pairs of unit vectors, so a positive J favours parallel spins.", "The response leaves out the U with which the crystal was relaxed.", "The Curie–Weiss temperature is much rougher than an ordering temperature, and can have the wrong sign where couplings compete.", "A coupling's neighbours are the number of such pairs that an atom of its first site has, on average.", "The remaining notes are on the crystal's structure and ground state.", "r²SCAN+U can choose the wrong magnetic order, or give one to a crystal that really has none."], "caution": "Some of these results are doubtful; see the notes after them.", "values": {"curie_temperature_K": 114, "mean_field_temperature_K": 160, "curie_weiss_temperature_K": 160, "model_keeps_the_order": true, "magnon_bandwidth_meV": 44, "spin_wave_stiffness_meV_Å2": 71, "exchange_stiffness_pJ_per_m": 1.6, "mean_spins_with_what_they_induce_μB": {"Cr": 2.67}, "chief_couplings": [{"pair": "Cr–Cr", "distance_Å": 2.95, "neighbours": 4, "J_meV": 7.57}, {"pair": "Cr–Cr", "distance_Å": 5.08, "neighbours": 4, "J_meV": 0.93}, {"pair": "Cr–Cr", "distance_Å": 5.1, "neighbours": 4, "J_meV": 0.97}, {"pair": "Cr–Cr", "distance_Å": 5.87, "neighbours": 2, "J_meV": 0.8}, {"pair": "Cr–Cr", "distance_Å": 5.87, "neighbours": 4, "J_meV": -0.26}, {"pair": "Cr–Cr", "distance_Å": 5.89, "neighbours": 2, "J_meV": 1.96}, {"pair": "Cr–Cr", "distance_Å": 5.89, "neighbours": 4, "J_meV": -0.39}]}, "structure": {"cell": {"a": 5.89, "c": 14.355}, "sites": [["Mg", "3a", 0, 0, 0], ["Zn", "6c", 0, 0, 0.3793], ["Cr", "9d", 0.5, 0, 0.5], ["O", "6c", 0, 0, 0.2403], ["O", "18h", 0.1531, 0.8469, 0.0922]], "relaxed_in": "r²SCAN+U (U = 1 eV on Cr)", "starting_structure": "a guess, made by putting other elements into another crystal's structure, and relaxing or resizing it with learned potentials"}, "ground_state": {"method": "r²SCAN+U", "program": "dft", "energy_above_hull_meV_per_atom": 9, "magnetic_order": "ferromagnetic"}, "notes_on_the_results": {"notes": ["An oxide or a halide without a gap is often a false metal, whose couplings can be far from the real crystal's.", "In this calculation it is a metal.", "All of one atom's couplings add up to: Cr +41.3 meV. The model fades them out between 12 and 24 Å, and each sum is of the faded ones, though the chief couplings are given whole.", "In the model this order is stable against every small turn, so no spiral, canting or other order lies lower.", "The magnons are from linear spin-wave theory without anisotropy. Their stiffness is the geometric mean of three principal values that run from 49 to 84 meV Å². The higher magnons would be broadened by the electrons' spin flips.", "The response is on a k-mesh of 729 points, with a smearing of 0.1 eV.", "A metal's distant couplings converge slowly. In our test on 142 metals of up to 16 atoms, by the force theorem, a k-mesh 1.5 times as fine, with the couplings faded out by 36 Å, changed the mean-field temperature by a median 1%. It changed those stiffnesses and magnon speeds that we would give as values by a median 3%, and one in ten by over 14%, and it reversed the order's stability against small turns in 9 of the metals.", "The remaining notes are on the crystal's structure and ground state.", "The crystal comes out as a metal with its U, which suits insulators: a U favours moments, and an order of charges or orbitals that would open a gap can be missed."]}, "run_times": {"this_property": ["r²SCAN single point (14 atoms, 5×5×5 k-mesh, spin-polarised, light settings): 17 s on 4 vCPUs (AMD EPYC).", "r²SCAN single point with exchange couplings (14 atoms, 9×9×9 k-mesh, spin-polarised): 9.3 min on 4 vCPUs (Intel Xeon).", "UppASD, classical Heisenberg Monte Carlo temperature scan with the model's ground state and spin waves (3 spins and 1,752 couplings per cell, supercells of some thousands of spins): 5.4 min on 2 vCPUs (AMD EPYC).", "Together these used 49 vCPU-minutes."]}}